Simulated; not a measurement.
{"formula": "Cu2PdSnS4", "space_group": "I-42m", "property": "electric field gradients and quadrupole couplings", "method": {"name": "r²SCAN", "program": "dft", "known_error": "In our tests on 74 crystals, none a known magnet or with a U, 83 quadrupole couplings lay typically 10% from the measured ones, but small ones can be far off, and in four salts with nearly degenerate d orbitals Fe's Mössbauer splittings were mostly 1.6 to 3 times too large."}, "notes": ["The gradients are for atoms at rest. Vzz is the tensor's principal value of largest size. A coupling is the size of eQVzz/h, for the isotope's tabulated quadrupole moment Q (Stone, IAEA, INDC(NDS)-0833, 2021).", "Spin–orbit coupling is left out, which can move the gradients at and beside Sn. In our tests it moved some heavy elements' by next to nothing, and Bi's in Bi₂Se₃ by over half."], "caution": "Some of these results are doubtful; see the notes after them.", "structure": {"cell": {"a": 5.408, "c": 10.856}, "sites": [["Cu", "4d", 0, 0.5, 0.25], ["Pd", "2a", 0, 0, 0], ["Sn", "2b", 0, 0, 0.5], ["S", "8i", 0.2433, 0.2433, 0.1365]], "relaxed_in": "r²SCAN", "starting_structure": "a calculated one from the Alexandria database"}, "values": {"sites": {"Cu": {"Vzz_1e21_V_per_m2": -1.51, "asymmetry": 0.0, "Vzz_axis": "along c", "isotope": "63Cu", "quadrupole_coupling_size_MHz": 8.02, "highest_NQR_line_MHz": 4.01}, "Pd": {"Vzz_1e21_V_per_m2": null}, "Sn": {"Vzz_1e21_V_per_m2": -3.79, "asymmetry": 0.0}, "S": {"Vzz_1e21_V_per_m2": 9.28, "asymmetry": 0.29, "isotope": "33S", "quadrupole_coupling_size_MHz": 15.6, "highest_NQR_line_MHz": 7.89}}}, "ground_state": {"method": "r²SCAN", "program": "dft", "energy_above_hull_meV_per_atom": 120, "magnetic_order": "ferromagnetic", "kind_of_order_is_decided_in_this_method": false}, "notes_on_the_results": {"notes": ["The run for the nuclei lost most of the crystal's weak moments, so its values aren't those of the magnetic state.", "In 10²¹ V/m², Vzz comes out as +3.01 (asymmetry 0.00) at Pd. That isn't given as a value, since it's what is left of large parts that cancel, on which our codes have disagreed.", "By Löwdin's projections, Cu's d orbitals hold 9.68 electrons, and dxy + dx²−y² − (dxz + dyz)/2 − dz² is −0.05, with z along the axis of Vzz. These counts move charge from anions to cations, so they compare only between sites with like neighbours, and to about 0.03 electron. A positive imbalance makes Vzz more positive, but uneven p orbitals, which aren't counted, often outweigh it.", "At Sn and S, a coarser mesh of k-points may change the gradient by up to a quarter, or by 0.04 × 10²¹ V/m² where it is small.", "The remaining notes are on the crystal's structure and ground state.", "DFT often gives a metal weak moments that the real one lacks, so this one's may not be real."]}, "run_times": {"this_property": ["r²SCAN single point with electric field gradients, 2 runs (8 atoms, spin-polarised): 47 s (1,152 k-points) and 81 s (15×15×15 k-mesh) on 16 vCPUs.", "r²SCAN single point (8 atoms, 600 k-points, spin-polarised): 1.9 min on 4 vCPUs (Intel Xeon).", "Together these used 42 vCPU-minutes."]}}